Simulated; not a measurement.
{"formula": "CaAgSeI", "space_group": "R-3m", "property": "spin–orbit splittings at the band edges", "method": {"name": "r²SCAN with spin–orbit coupling", "program": "dft", "known_error": "In our tests on 11 semiconductors with no atom heavier than tellurium, r²SCAN's split-off energies were typically 5% under the measured ones (in Carrier and Wei, arXiv:cond-mat/0403409), while its gaps are usually too narrow, and its spin splittings have had only one test against measurement (Sakano et al., arXiv:1205.3005)."}, "notes": ["The bands, and so the gap, were made self-consistent with spin–orbit coupling, with no atom moved.", "The crystal has an inversion, which with time reversal keeps every level twofold, so no band's spins are split.", "Coordinates of k are in the reciprocal axes of the conventional cell.", "The remaining notes are on the crystal's structure and ground state.", "r²SCAN+rVV10 puts Cu's and Ag's filled d levels too high, so such a compound's gap is typically 0.6 to 1.1 eV too narrow, and can close."], "structure": {"cell": {"a": 4.351, "c": 42.385}, "sites": [["Ag", "6c", 0, 0, 0.1855], ["Ca", "6c", 0, 0, 0.4175], ["Se", "6c", 0, 0, 0.1212], ["I", "6c", 0, 0, 0.2924]], "relaxed_in": "r²SCAN+rVV10", "starting_structure": "a calculated one from the Alexandria database"}, "values": {"r²SCAN_gap_without_the_coupling_eV": 2.0, "r²SCAN_gap_with_the_coupling_eV": 1.91, "valence_top_at": "near k = (0.08, 0.01, 0.06)", "conduction_bottom_at": "Γ", "valence_spin_splitting_meV": 0, "valence_spin_splitting_coefficient_α_eV_Å": 0, "conduction_spin_splitting_meV": 0, "conduction_spin_splitting_coefficient_α_eV_Å": 0}, "ground_state": {"method": "r²SCAN+rVV10", "program": "dft", "energy_above_hull_meV_per_atom": 20, "magnetic_order": "none"}, "notes_on_the_results": {"notes": ["Without the coupling, neither edge is a threefold level that lies clear of the other bands, so no split-off energy is given."]}, "run_times": {"this_property": ["r²SCAN single point, 2 runs (8 atoms): 7 s (49 k-points) and 23 s (196 k-points) on 4 vCPUs (Intel Xeon).", "r²SCAN single point with band energies, 2 runs (8 atoms, 49 k-points): 15 s (bands at 42 k-points) and 18 s (bands at 14 k-points) on 4 vCPUs (Intel Xeon).", "r²SCAN+SOC single point with band energies (8 atoms, 49 k-points, with a search for the band edges over many further k-points): 11 s on 16 vCPUs (Intel Xeon).", "Together these used 7.1 vCPU-minutes."]}}